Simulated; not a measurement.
{"formula": "Pd3AgAu4", "space_group": "I4/mmm", "property": "Mössbauer parameters", "of": {"nucleus": "197Au"}, "method": {"name": "r²SCAN", "program": "dft", "known_error": "Those of linear gold(I) were 11 to 38% too small, and those of square-planar gold(III) up to 1.9 mm/s off, most of all where the measured one is near zero."}, "notes": ["Spin–orbit coupling is left out, which can move the gradients at and beside Au. In our tests it moved some heavy elements' by next to nothing, and Bi's in Bi₂Se₃ by over half.", "Where the asymmetry is near 1, the signs and Vzz's axis say little."], "values": {"sites": {"Au": {"isomer_shift_mm_per_s": null, "quadrupole_splitting_mm_per_s": -0.36, "Vzz_1e21_V_per_m2": -3.04, "asymmetry": 0.89, "Vzz_axis": "at right angles to c"}}}, "structure": {"cell": {"a": 4.061, "c": 15.941}, "sites": [["Pd", "2a", 0, 0, 0], ["Pd", "4e", 0, 0, 0.2498], ["Ag", "2b", 0, 0, 0.5], ["Au", "8g", 0, 0.5, 0.1267]], "relaxed_in": "r²SCAN", "starting_structure": "a calculated one from the Open Quantum Materials Database"}, "ground_state": {"method": "r²SCAN", "program": "dft", "energy_above_hull_meV_per_atom": 4, "magnetic_order": "none"}, "notes_on_the_results": {"notes": ["The parameters are for atoms at rest. Velocities are for the γ ray of 77.3 keV. The splitting has the sign of eQVzz, for the ground level's tabulated quadrupole moment Q of +547 mb (Stone, IAEA, INDC(NDS)-0833, 2021).", "At Au the isomer shift comes out as +0.33 mm/s.", "By Löwdin's projections in the DFT code, Au's d orbitals hold 9.75 electrons, and dxy + dx²−y² − (dxz + dyz)/2 − dz² is +0.01, with z along the axis of Vzz. These counts move charge from anions to cations, so they compare only between sites with like neighbours, and to about 0.03 electron. A positive imbalance makes Vzz more positive, but uneven p orbitals, which aren't counted, often outweigh it.", "The isomer shift is against a source in Pt, from the density at the nucleus by a straight line that is fitted to the measured shifts of 12 sites. It misses those by nearly a fifth of their range, so the shift isn't given as a value."]}, "run_times": {"this_property": ["r²SCAN single point with electric field gradients (8 atoms, 3,087 k-points): 46 s on 4 vCPUs (Intel Xeon).", "r²SCAN single point with electric field gradients on a coarser k-mesh as a check (8 atoms, 1,600 k-points): 32 s on 4 vCPUs (Intel Xeon).", "r²SCAN single point (8 atoms, 675 k-points): 20 s on 4 vCPUs (AMD EPYC).", "Together these used 6.5 vCPU-minutes."]}}